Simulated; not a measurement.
{"formula": "In2GaBi", "space_group": "P2_1/m", "property": "relaxed structure and formation energy", "method": {"name": "r²SCAN+rVV10", "program": "dft"}, "notes": ["The values with spin–orbit coupling rest on a further run, with no atom moved. All the others leave it out.", "The hull is built from a list of measured and predicted phases of these elements, in the same method. Most of those were relaxed by a learned potential and then loosely by DFT, which in a few left the potential's cell as it was.", "Without spin–orbit coupling, which lowers free atoms of Tl, Pb, Bi and Po, the cohesive energy is too high.", "The states at the Fermi level are averaged over about 0.1 eV.", "A label such as In1 counts that element's sites, in the structure's order.", "The formation energy is relative to fcc In, α-Ga and rhombohedral Bi.", "Our list of phases has no other structure of this formula, so none was compared."], "caution": "Some of these results are doubtful; see the notes after them.", "structure": {"cell": {"a": 4.496, "b": 5.153, "c": 8.99, "beta": 97.39}, "sites": [["In", "2e", -0.0923, 0.25, 0.0863], ["In", "2e", 0.3982, 0.25, 0.8228], ["Ga", "2e", 0.4217, 0.25, 0.2942], ["Bi", "2e", 0.8352, 0.25, 0.5646]], "relaxed_in": "r²SCAN+rVV10", "before_relaxation": {"source": "a calculated one from the Alexandria database", "space_group": "P2_1/m", "cell": {"a": 4.553, "b": 4.842, "c": 9.834, "beta": 91.13}, "sites": [["In", "2e", 0.0023, 0.25, 0.1294], ["In", "2e", 0.4854, 0.25, 0.8741], ["Ga", "2e", 0.5108, 0.25, 0.3643], ["Bi", "2e", 0.9435, 0.25, 0.6135]]}}, "values": {"formation_energy_eV_per_atom": 0.058, "energy_above_hull_meV_per_atom": 78, "cohesive_energy_eV_per_atom": 2.66, "band_gap_eV": 0.0, "states_at_fermi_level_per_eV_per_atom": 0.46, "unenhanced_sommerfeld_coefficient_mJ_per_K2_per_mol_of_atoms": 1.08, "density_g_per_cm3": 8.17, "volume_Å3_per_atom": 25.82, "magnetic_order": "none", "formation_energy_with_spin_orbit_eV_per_atom": 0.054, "band_gap_with_spin_orbit_eV": 0.0, "states_at_fermi_level_with_spin_orbit_per_eV_per_atom": 0.48, "dimensions_of_bonding": 3, "is_polar": false, "nearest_neighbours_Å": {"In–Ga": 2.78, "Ga–Bi": 2.86}, "neighbours": {"In1": "2 Ga at 2.78 and 3.05 Å and 6 In (3 at 3.08, 2 at 3.17 and 1 at 3.44 Å)", "In2": "2 Ga at 2.94 Å, 4 In (3 at 3.08 and 1 at 3.44 Å) and 2 Bi at 3.21 and 3.23 Å", "Ga": "4 In (1 at 2.78, 2 at 2.94 and 1 at 3.05 Å) and 3 Bi (1 at 2.86 and 2 at 3.16 Å)", "Bi": "3 Ga (1 at 2.86 and 2 at 3.16 Å), 2 In at 3.21 and 3.23 Å and 2 Bi at 3.26 Å"}, "lowest_mixture_of_other_formulas": [{"formula": "InBi", "space_group": "F-43m", "share_of_atoms": 0.5, "formation_energy_eV_per_atom": -0.04, "structure_is_from": "the Materials Project"}, {"formula": "Ga", "share_of_atoms": 0.25}, {"formula": "In", "share_of_atoms": 0.25}], "energy_above_that_mixture_meV_per_atom": 78}, "notes_on_the_results": {"notes": ["DFT reaches this structure both by itself and after a learned potential has taken the relaxation's first steps. No distortion of lower symmetry was looked for, except any that an order of spins or orbitals brings, so the crystal may be unstable against one.", "The crystal's relaxation moved far from the starting structure.", "The InBi in the mixture lies 13 meV per atom below a measured form, which is in space group P4/nmm (COD 9008957).", "No moments survive from a start with parallel spins."], "on_the_method": {"known_error": "On compounds with a large volume per atom in our tests, it missed measured formation enthalpies by 0.06 eV per atom and volumes by 1.7% on average. Its competing phases and elements may have used any of our builds. Put on one zero, their energies agreed within 0.13 meV per atom in nine of ten, but about one magnetic run in fifty ended in another state."}}, "run_times": {"relaxation_and_ground_state": ["The learned potential PET-MAD, first guess at the structure, which DFT may not use (8 atoms): 12 s on 4 vCPUs (Intel Xeon).", "r²SCAN+rVV10 single point, 3 runs (8 atoms): from 8 s (48 k-points, spin-polarised) to 14 s (50 k-points, spin-polarised) on 4 vCPUs (Intel Xeon), summing to 31 s.", "r²SCAN+rVV10 single point, 2 runs (8 atoms): 6 s (440 k-points) and 12 s (168 k-points, spin-polarised, light settings) on 16 vCPUs.", "r²SCAN+rVV10 relaxation, 7 runs (8 atoms): from 7 s (180 k-points, 5 steps) to 78 s (180 k-points, 23 steps) on 16 vCPUs, summing to 3.1 min.", "r²SCAN+rVV10 single point with band energies (8 atoms, 240 k-points, bands at 320 k-points): 7 s on 16 vCPUs (AMD EPYC).", "r²SCAN+rVV10 single point with density of states (8 atoms, 96 k-points, 768-point k-mesh for the density of states): 8 s on 16 vCPUs (AMD EPYC).", "r²SCAN+rVV10+SOC single point with density of states (8 atoms, 96 k-points, 768-point k-mesh for the density of states): 19 s on 16 vCPUs (AMD EPYC).", "Together these used 67 vCPU-minutes."]}}